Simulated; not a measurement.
{"film": "amorphous InGaZnO₄ (cooled at 3 K/ps)", "defect": "an oxygen vacancy", "method": "Plane-wave PAW DFT in VASP 6.6.1, with the potentials In_d, Ga_d_GW, Zn, O and H, at 450 eV, in a periodic amorphous cell of about 72 metal atoms, made self-consistent at the one k-point (¼, ¼, ¼). Each run begins with a rough one in PBEsol, which in a charged cell gives a BRMIX warning, as it starts from neutral atoms. Every run is a single point at a structure that r²SCAN relaxed in our DFT code, in a cell that a learned potential had quenched. A defect's structure is a minimum from a search about one site. It needn't be the lowest there, nor its charge the stable one. The cell has one defect for about 100 O, and a uniform background cancels any charge. Its O are matched to the perfect film's by the least movement, which also names any vacant site, and a distance from the defect is from the nearest of that site and its H. r²SCAN and LAK are meta-GGAs, and HSE06 is a screened hybrid. A shift is a core electron's binding energy, as XPS sees it, less its element's mean in the perfect cell. An initial-state shift has no hole, and is that of the depth of r²SCAN's 1s level, for the metals too. A shift with the hole comes from the cost in total energy of taking an electron from one atom's O 1s, In 3d, Ga 2p or Zn 2p shell and out of the cell, while the valence electrons relax, without spin, and the atoms and the other core electrons are held. That cost less the 1s level's depth is set against its mean over eight O, or two atoms of that metal, drawn at random from the perfect cell, and the difference is added to the initial-state shift. A defect's cell is aligned with the perfect one on the levels of the half of the atoms that lie furthest from the defect. The atoms described are any hydroxyl's O, the nearest metal to any H on metal and, where electrons are trapped, the nearby metal or pair of metals whose spheres gain most s electrons in r²SCAN. Beside an H, those must also match the metals that hold the electrons in our DFT code. If that leaves no O or no metal, the most changed one is added, which is that within 4 Å whose 1s level the defect moves most, up or down. In, Ga and Zn count as bonded to O within 2.65, 2.35 and 2.5 Å, and to H within 2.45, 2.2 and 2.25, and H to O within 1.3.", "film's_making": "The film is modelled by 8 cubic, periodic and stoichiometric cells of 168 atoms, with no surface and no hydrogen of their own. A learned potential cooled each from a melt, at 3 K/ps from 1,900 to 700 K, at no pressure. r²SCAN relaxed the cells to zero pressure, though a cube keeps a shear stress of about 1 GPa, and aged them: it put a vacancy (neutral, and +2) or a proton at each O, or a hydride beside each metal atom, relaxed, undid that and relaxed again, and kept any form that was over 0.04 eV lower with no O–O or metal–metal bond. A wider search can still find lower ones. A sputtered or ALD film isn't made so, and its structure may differ.", "known_errors": "An initial-state shift can have the wrong sign beside a defect: in our first 450 or so defects, r²SCAN's hole added 0.4 to 1.0 eV at a hydroxyl, and took 0.3 to 1.0 eV from a metal with trapped electrons, 0.2 ± 0.1 from a hydride's metal and 0.1 ± 0.2 from an O beside a vacancy. Beside a charged defect that was alone, with no free carriers, the shifts would be roughly 0.2 eV higher for each positive charge and lower for each negative one, which can be 100% of them, and that isn't added. The few drawn atoms leave the zero of the shifts with a hole unsure by about 0.04 eV, or 8% of a shift of 0.5 eV. In five defects' cells, a cutoff of 600 eV or four k-points moved r²SCAN's shifts by at most 0.01 eV, or 2% of their mean size. Between gases, such shifts were within about 5% of those of PySCF with all electrons, though each metal had only two or three gases. No larger cell was tried, and no second code has repeated a film.", "lab_check": "Against hydroxyls' measured O 1s shifts in eight crystalline hydroxides and oxyhydroxides, r²SCAN's were 14% (0.16 eV) off on average, mostly too small, which passes our bar of 25%. LAK's and HSE06's were 12% off. In amorphous InGaZnO₄, ZnGa₂O₄ and ZnAl₂O₄, seven separations of O 1s from a metal's line, less the same in that metal's own oxide, were 92% (0.23 eV) off in r²SCAN, which misses that bar, though the sources themselves scatter by 0.1 to 0.3 eV. The shifts of metal–metal bonds in GaSe and InSe had the right sign and were 33% too small, but are too few for a test. No shift at a vacancy or a hydride was checked.", "series": "XPS shifts: oxygen vacancies in amorphous InGaZnO₄ (cooled at 3 K/ps)", "cell": {"name": "cell 3, site 85", "atoms_with_no_defect": "In24 Ga24 Zn24 O96", "side_Å": 12.85, "film's_density_g/cm³": 5.88}, "charge": "+2", "metals_about_the_vacant_site_in_the_perfect_film": "Ga2Zn2", "atoms_within_4_Å_of_the_defect_or_described_below,_by_their_numbers_in_this_cell,_xyz_in_Å": "the vacant site: 0.00 0.00 0.00; O 101: 0.40 1.15 1.51; Ga 46: 1.50 1.52 0.12; Zn 64: -0.51 0.14 -2.09; O 118: 1.23 1.08 -1.62; Zn 52: -0.17 -2.29 -0.31; Ga 42: 0.30 -0.53 2.25; O 159: 0.89 -1.98 1.29; O 109: -1.62 -1.41 -1.40; O 100: -1.53 -0.44 2.39; O 88: 3.07 0.53 0.33; O 94: 1.50 -2.44 -1.32; O 150: -1.17 2.00 -2.29; In 6: -1.74 1.65 2.46; O 119: -1.97 2.83 0.85; O 98: 1.31 3.33 -0.10; O 115: -3.57 0.45 -0.11; In 13: 2.97 -2.04 0.13; O 104: 0.51 -0.55 -3.58; Ga 47: -3.40 -1.19 -0.90; In 16: -2.80 2.32 -0.96; O 126: 1.69 -0.34 3.46; In 3: 0.72 3.14 -2.30", "about_this_form": ["A wider search in r²SCAN has since found a lower form at this site and charge."], "atoms": [{"line": "O 1s of atom 118", "is": "the most changed O within 4 Å", "neighbours_(and_how_many_O_each_metal_has)": "Ga at 1.82 Å (4 O), Zn at 1.98 Å (5 O), Zn at 2.03 Å (4 O), In at 2.24 Å (6 O)", "from_the_defect_Å": 2.3, "in_the_perfect_film": "Ga at 1.86 Å (5 O), Zn at 1.88 Å (5 O), In at 2.10 Å (6 O), Zn at 2.15 Å (5 O)", "moved_from_there_Å": 0.44, "initial-state_shift_in_r²SCAN_eV": 0.03, "of_which_the_change_from_the_perfect_film_eV": 0.95, "shift_with_the_hole_eV": {"r²SCAN": 0.03, "LAK": 0.0, "HSE06": 0.02}}, {"line": "Zn 2p of atom 64", "is": "the most changed metal within 4 Å", "neighbours": "O at 1.93, 1.99, 2.02 and 2.03 Å; nearest metal Zn at 3.03 Å", "from_the_defect_Å": 2.16, "in_the_perfect_film": "O at 1.92, 1.98, 2.04, 2.15 and 2.38 Å; nearest metal Zn at 2.78 Å", "moved_from_there_Å": 0.3, "initial-state_shift_in_r²SCAN_eV": 0.34, "of_which_the_change_from_the_perfect_film_eV": 0.77, "shift_with_the_hole_eV": {"r²SCAN": 0.27, "LAK": 0.26, "HSE06": 0.3}}], "other_atoms_within_4_Å": {"columns": "the atom (and its neighbours), its distance from the defect in Å, its initial-state shift in r²SCAN, and the change in that from the perfect film, in eV", "rows": ["O 101 (InGa2, was Ga2Zn) 1.94 0.01 0.31", "Ga 46 (4 O, was 5 O) 2.14 -0.09 0.52", "Zn 52 (4 O, was 5 O) 2.32 0.41 0.68", "Ga 42 (4 O, was 5 O) 2.33 0.09 0.42", "O 159 (InGaZn2) 2.52 0.82 0.72", "O 109 (InGaZn2) 2.56 0.89 0.83", "O 100 (In2Ga) 2.87 0.10 0.18", "O 88 (In2GaZn) 3.13 0.77 0.46", "O 94 (InGaZn) 3.16 0.07 0.33", "O 150 (In2Zn2) 3.26 -0.05 0.20", "In 6 (5 O, was 4 O) 3.44 0.06 -0.11", "O 119 (In2Zn) 3.55 -0.16 -0.19", "O 98 (InGa2) 3.58 0.08 0.41", "O 115 (InGa2) 3.60 0.43 0.12", "In 13 (6 O) 3.61 0.46 0.21", "O 104 (InZn3) 3.66 -0.25 0.20", "Ga 47 (4 O) 3.72 0.43 0.30", "In 16 (5 O) 3.76 -0.09 -0.04", "O 126 (InGaZn2, was InGaZn) 3.87 0.51 0.93", "In 3 (6 O) 3.96 0.09 0.48"]}, "initial-state_shifts_in_r²SCAN_of_the_cell's_95_O": {"mean_change_from_the_perfect_film_of_the_13_within_4_Å_eV": 0.42, "greatest_eV": {"here": 1.17, "at_the_same_sites_in_the_perfect_film": 1.07}, "number_over_+0.8_eV": {"here": 4, "at_the_same_sites_in_the_perfect_film": 1}}, "rough_addition_to_the_shifts_beside_the_defect_if_it_were_alone,_with_no_background_or_free_carriers,_as_a_point_charge_in_the_film's_calculated_static_permittivity_eV": 0.41, "mean_seconds_for_one_hole_on_16_vCPUs,_with_the_last_two_starting_from_r²SCAN's_orbitals": {"the start in PBEsol": 239, "r²SCAN": 398, "LAK": 434, "HSE06": 2313}, "run_times": ["r²SCAN ground state, with core levels and field gradients, in VASP, 2 runs (167 to 168 atoms): 751 to 847 s each on 16 vCPUs (AMD EPYC).", "single points with a core hole in r²SCAN, then LAK, then HSE06, in VASP, 2 runs (167 atoms): 2,769 to 4,003 s each on 16 vCPUs (Intel Xeon).", "LAK ground state, with core levels and field gradients, in VASP (167 atoms): 632 s on 16 vCPUs (Intel Xeon).", "HSE06 ground state, with core levels and field gradients, in VASP (167 atoms): 4,962 s on 16 vCPUs (AMD EPYC)."]}